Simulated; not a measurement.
{"formula": "MnRuBe4", "space_group": "F-43m", "property": "plasma frequency and Fermi velocity", "method": {"name": "r²SCAN", "program": "The DFT code and BoltzTraP2 26.3.1", "known_error": "In our tests on 28 metals, its plasma frequencies missed the measured ones by 13% in the median and were mostly too high, most of all in the magnets Fe and FeSn, at 1.7 and 2.6 times the measured."}, "notes": ["BoltzTraP2 interpolated the bands from 120 irreducible k-points. The sums over the Fermi surface are at 300 K, without spin–orbit coupling. The plasma frequency is Drude's, unscreened. All electrons are taken to have one mean free path λ, which isn't calculated. Correlations that make electrons heavier are left out.", "These are the figures of the magnetic order that is given, and can change much with that order.", "The remaining notes are on the crystal's structure and ground state.", "r²SCAN can give a metal moments that are too large, or that the real one lacks, and can choose the wrong order."], "values": {"plasma_frequency_eV": 3.81, "rms_fermi_velocity_1e5_m_per_s": 4.53, "resistivity_times_mean_free_path_1e-16_ohm_m2": 17.6, "spin_polarisation_of_current_percent": 87}, "structure": {"cell": {"a": 6.078}, "sites": [["Mn", "4a", 0, 0, 0], ["Ru", "4c", 0.25, 0.25, 0.25], ["Be", "16e", 0.6247, 0.6247, 0.6247]], "relaxed_in": "r²SCAN", "starting_structure": "a calculated one from the Alexandria database"}, "ground_state": {"method": "r²SCAN", "program": "dft", "energy_above_hull_meV_per_atom": 0, "magnetic_order": "ferromagnetic"}, "notes_on_the_results": {"notes": ["The mean plasma frequency is 3.68 eV for the majority spin and 0.99 eV for the minority spin, which add in squares. In these sums the two spins have 0.22 and 0.03 states per eV and atom, with root-mean-square velocities of 4.71 and 3.16 × 10⁵ m/s. With one relaxation time, the current's spin polarisation is 87%, in favour of the majority spin."]}, "run_times": {"this_property": ["r²SCAN single point with band energies, 2 runs (6 atoms, 12×12×12 k-mesh, spin-polarised): 16 s (bands at 56 k-points) and 19 s (bands at 120 k-points) on 4 vCPUs (Intel Xeon).", "r²SCAN single point with band energies (6 atoms, 12×12×12 k-mesh, bands at 320 k-points, spin-polarised): 14 s on 16 vCPUs (Intel Xeon).", "BoltzTraP2, band interpolation and Boltzmann transport, 2 runs (6 atoms, 5 bands): 7 s (56 irreducible k-points) and 7 s (120 irreducible k-points) on 4 vCPUs (AMD EPYC).", "Together these used 7.0 vCPU-minutes."]}}